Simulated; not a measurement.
{"material": "amorphous Ti₀.₆Al₀.₄O₁.₈ on Si", "family": "amorphous insulators on silicon, germanium and other cubic channels", "design": {"channel": "Si", "host": "Ti", "guest": "Al", "share": 0.4, "nitrogen": 0}, "what": "one periodic stack of amorphous Ti₀.₆Al₀.₄O₁.₈ and Si(001), with two interfaces", "formula": "Al18Ti27O97Si88", "method": "A stack is periodic, with two abrupt interfaces on Si(001), and has no native oxide, interlayer, hydrogen or fixed charge. The insulator has just enough extra anions to take the electrons of the faces' cut bonds. The insulator was melted and quenched between the faces by the learned potential PET-MAD, with every mass set to 25 u, under restraints that keep the channel whole, its back bonds free of anions, the anions apart and the film unpolarised. Then r²SCAN relaxed it for up to about eight steps at one k-point, with the channel's inner planes held, and lined up the two sides by the potentials at their atoms. The insulator's edges are medians over 6 cells of the glass alone, which PET-MAD quenched and r²SCAN relaxed. They are from PBE0 with 1/ε∞ of exact exchange, in one snapshot of PET-MAD's zero-point and 300 K vibrations. The channel's edges are HSE06's at r²SCAN's lattice, with the valence edge raised as spin–orbit coupling raises r²SCAN's. The code is our DFT code, but for the channel's lattice and spin–orbit shift and the glass's ε∞, which are VASP's.", "check_against_measurements": {"summary": "This method failed its check, against internal photoemission from one group on 12 channels and photoemission from seven groups on silicon. Between channels, a change in the insulator's conduction edge over the channel's valence edge was 0.68 eV off (root mean square), where 0.5 was allowed and predicting no change gives 0.70. A change of insulator was 0.69 eV off for electrons, against 0.64, and 0.87 for holes, against 0.92. Without silica, both were about twice as far off as predicting no change. Against internal photoemission, the conduction edges of insulators other than silica lay 0.5 eV too low on silicon, on average, and 0.5 eV too high on germanium. Barriers for holes were 0.7 eV too high on average, and Al₂O₃'s and HfO₂'s on silicon 0.9 to 2.3 eV too high. Nine of the alloy channels weren't compared, SiGe among them. The channel's gap, which the barrier for electrons subtracts, is unchecked, as are the density, the permittivity and the bonds.", "properties": {}}, "caveats": ["The potential feels no long-range field, and it sets where the ions near the interface end up, and so the interface's dipole. Melting eight pairs again in r²SCAN moved their mean barriers by up to 0.7 eV, and the standard errors leave that out.", "A stack has a gap if r²SCAN gives it over 0.3 eV at its one k-point. The others are averaged in, and the mean is unsound if they are the majority.", "By our own rule, a cell is partly crystallised if its cations' strongest Bragg peak is over half a perfect crystal's. Glassy ones have 0.15 to 0.4 of it, and some lie between.", "The hybrid's gaps of these glasses can miss those of real films by about 2 eV either way. Silica's is 9.9 eV against a measured 8.9 (Afanas'ev and Stesmans, 2000)."], "against_photoemission": "This very pair wasn't compared. In the check's TiO₂ on Si, the barrier for holes is 1.13 eV above one group's measured value. This design may miss by another amount.", "this_stack": {"electron_barrier_ev": 0.558, "hole_barrier_ev": 3.671, "r2scan_gap_at_one_k_point_ev": 0.687}, "mean_of_all_stacks": {"electron_barrier_ev": null, "hole_barrier_ev": null, "percent_with_a_gap": 20.0}, "partly_crystallised": false, "strongest_bragg_peak_of_the_cations": 0.209, "mean_atom_of_the_channel_faces": {"bonds_to_insulator_anions": 1.938, "bonds_to_insulator_cations": 0.0, "bonds_along_the_face": 0.0, "share_with_under_four_bonds": 0.062}, "largest_force_left_ev_angstrom": 0.121, "quench_ps": 14.1, "structure_from_learned_potential": {"lattice_angstrom": [[10.88, 0.0, 0.0], [0.0, 10.88, 0.0], [0.0, 0.0, 31.478]], "sites_fractional": [["Si", 0.0299, 0.0178, 0.4314], ["Si", 0.2429, 0.2168, 0.4294], ["Si", 0.9856, 0.4909, 0.4311], ["Si", 0.2755, 0.7724, 0.4369], ["Si", 0.4807, 0.9797, 0.4257], ["Si", 0.7883, 0.2885, 0.419], ["Si", 0.5164, 0.529, 0.4423], ["Si", 0.7342, 0.728, 0.4337], ["Si", 0.1331, 0.3755, 0.3925], ["Si", 0.3724, 0.1155, 0.3823], ["Si", 0.1299, 0.8696, 0.3899], ["Si", 0.3781, 0.6256, 0.3932], ["Si", 0.6128, 0.3808, 0.3935], ["Si", 0.8822, 0.1205, 0.3885], ["Si", 0.6289, 0.8684, 0.3891], ["Si", 0.8719, 0.6237, 0.388], ["Si", 0.0055, 0.2548, 0.3463], ["Si", 0.2441, 0.9928, 0.343], ["Si", 0.9997, 0.7493, 0.3465], ["Si", 0.253, 0.502, 0.3481], ["Si", 0.5011, 0.2507, 0.3461], ["Si", 0.7492, 0.9993, 0.3464], ["Si", 0.4996, 0.7473, 0.3463], ["Si", 0.7459, 0.4973, 0.3463], ["Si", 0.125, 0.125, 0.3024], ["Si", 0.375, 0.375, 0.3024], ["Si", 0.125, 0.625, 0.3024], ["Si", 0.375, 0.875, 0.3024], ["Si", 0.625, 0.125, 0.3024], ["Si", 0.875, 0.375, 0.3024], ["Si", 0.625, 0.625, 0.3024], ["Si", 0.875, 0.875, 0.3024], ["Si", 0.0, 0.0, 0.2592], ["Si", 0.25, 0.25, 0.2592], ["Si", 0.0, 0.5, 0.2592], ["Si", 0.25, 0.75, 0.2592], ["Si", 0.5, 0.0, 0.2592], ["Si", 0.75, 0.25, 0.2592], ["Si", 0.5, 0.5, 0.2592], ["Si", 0.75, 0.75, 0.2592], ["Si", 0.125, 0.375, 0.216], ["Si", 0.375, 0.125, 0.216], ["Si", 0.125, 0.875, 0.216], ["Si", 0.375, 0.625, 0.216], ["Si", 0.625, 0.375, 0.216], ["Si", 0.875, 0.125, 0.216], ["Si", 0.625, 0.875, 0.216], ["Si", 0.875, 0.625, 0.216], ["Si", 0.0, 0.25, 0.1728], ["Si", 0.25, 0.0, 0.1728], ["Si", 0.0, 0.75, 0.1728], ["Si", 0.25, 0.5, 0.1728], ["Si", 0.5, 0.25, 0.1728], ["Si", 0.75, 0.0, 0.1728], ["Si", 0.5, 0.75, 0.1728], ["Si", 0.75, 0.5, 0.1728], ["Si", 0.125, 0.125, 0.1296], ["Si", 0.375, 0.375, 0.1296], ["Si", 0.125, 0.625, 0.1296], ["Si", 0.375, 0.875, 0.1296], ["Si", 0.625, 0.125, 0.1296], ["Si", 0.875, 0.375, 0.1296], ["Si", 0.625, 0.625, 0.1296], ["Si", 0.875, 0.875, 0.1296], ["Si", 0.9975, 0.0019, 0.0846], ["Si", 0.2461, 0.2518, 0.0836], ["Si", 0.0004, 0.5032, 0.0838], ["Si", 0.248, 0.7472, 0.0864], ["Si", 0.4992, 0.0031, 0.0857], ["Si", 0.7514, 0.2429, 0.085], ["Si", 0.5071, 0.4946, 0.0856], ["Si", 0.7445, 0.7493, 0.0847], ["Si", 0.1286, 0.3838, 0.0376], ["Si", 0.3702, 0.1201, 0.0405], ["Si", 0.1137, 0.8642, 0.0429], ["Si", 0.3776, 0.6211, 0.0451], ["Si", 0.6211, 0.356, 0.0404], ["Si", 0.8712, 0.121, 0.0378], ["Si", 0.6211, 0.8802, 0.0411], ["Si", 0.863, 0.6193, 0.0399], ["Si", 0.9807, 0.2722, 0.9973], ["Si", 0.2541, 0.9736, 0.0015], ["Si", 0.9723, 0.759, 0.9968], ["Si", 0.2974, 0.4791, 0.995], ["Si", 0.4813, 0.2471, 0.9921], ["Si", 0.7649, 0.9699, 0.9916], ["Si", 0.4662, 0.7751, 0.0026], ["Si", 0.7615, 0.4624, 0.9976], ["O", 0.0937, 0.0894, 0.8013], ["Ti", 0.8037, 0.3143, 0.7278], ["Ti", 0.4512, 0.1556, 0.5022], ["O", 0.4401, 0.7037, 0.6355], ["O", 0.4788, 0.441, 0.6748], ["Ti", 0.6624, 0.921, 0.8286], ["Al", 0.0037, 0.7871, 0.7654], ["Al", 0.1137, 0.1275, 0.9171], ["O", 0.5305, 0.5074, 0.8035], ["O", 0.4016, 0.3882, 0.7487], ["O", 0.1605, 0.7255, 0.7554], ["O", 0.8868, 0.4289, 0.766], ["O", 0.5071, 0.2792, 0.8343], ["O", 0.3327, 0.0784, 0.7188], ["O", 0.3829, 0.3586, 0.9836], ["Ti", 0.6635, 0.2228, 0.8244], ["O", 0.2617, 0.6035, 0.5637], ["Al", 0.9009, 0.2249, 0.8562], ["Ti", 0.9995, 0.9401, 0.8567], ["O", 0.9128, 0.9273, 0.7625], ["O", 0.0258, 0.9015, 0.6221], ["O", 0.115, 0.5194, 0.8114], ["Al", 0.4575, 0.4046, 0.5358], ["O", 0.3704, 0.6809, 0.8218], ["Ti", 0.1948, 0.4401, 0.5806], ["Ti", 0.5927, 0.3769, 0.6336], ["O", 0.7698, 0.7254, 0.9285], ["O", 0.462, 0.8458, 0.7196], ["O", 0.8209, 0.146, 0.7283], ["Ti", 0.5388, 0.6498, 0.834], ["O", 0.6163, 0.0605, 0.685], ["O", 0.9977, 0.7548, 0.5383], ["Ti", 0.9578, 0.0827, 0.7652], ["O", 0.3169, 0.8929, 0.7845], ["O", 0.9756, 0.102, 0.884], ["Ti", 0.8065, 0.7348, 0.875], ["O", 0.1925, 0.2343, 0.883], ["O", 0.6184, 0.8198, 0.8688], ["O", 0.6459, 0.028, 0.5913], ["O", 0.8889, 0.126, 0.6241], ["O", 0.6823, 0.5013, 0.9555], ["Al", 0.9858, 0.0363, 0.6589], ["Ti", 0.4208, 0.0017, 0.7585], ["Ti", 0.1626, 0.3976, 0.8586], ["O", 0.3025, 0.5607, 0.9533], ["O", 0.2382, 0.7463, 0.8941], ["O", 0.2401, 0.4529, 0.6376], ["O", 0.5385, 0.7188, 0.9628], ["O", 0.0383, 0.6858, 0.9589], ["O", 0.6682, 0.317, 0.7705], ["O", 0.5103, 0.4848, 0.5831], ["Ti", 0.2396, 0.7669, 0.8051], ["O", 0.3797, 0.8806, 0.4446], ["O", 0.7957, 0.7837, 0.4755], ["O", 0.6977, 0.6073, 0.8632], ["O", 0.5841, 0.5944, 0.7288], ["O", 0.931, 0.3688, 0.6907], ["O", 0.2255, 0.7222, 0.4816], ["O", 0.8408, 0.2056, 0.5526], ["Ti", 0.6257, 0.6294, 0.9248], ["O", 0.8382, 0.7416, 0.621], ["Ti", 0.4218, 0.6375, 0.5851], ["O", 0.8553, 0.9502, 0.6788], ["O", 0.1903, 0.999, 0.8744], ["Al", 0.5818, 0.7502, 0.739], ["O", 0.3753, 0.0982, 0.8054], ["O", 0.1291, 0.1255, 0.4421], ["O", 0.8299, 0.8903, 0.8413], ["O", 0.5395, 0.0664, 0.4627], ["Ti", 0.2327, 0.1415, 0.8294], ["O", 0.5286, 0.2326, 0.6263], ["O", 0.4387, 0.9558, 0.634], ["O", 0.044, 0.3518, 0.6113], ["O", 0.2614, 0.876, 0.5824], ["O", 0.0388, 0.5753, 0.4687], ["O", 0.3314, 0.4587, 0.8598], ["Ti", 0.8426, 0.7712, 0.6767], ["Ti", 0.2907, 0.9081, 0.9126], ["Ti", 0.3218, 0.4458, 0.6931], ["O", 0.0456, 0.0952, 0.7122], ["O", 0.4788, 0.6159, 0.8911], ["Ti", 0.9322, 0.5509, 0.7224], ["O", 0.8107, 0.6035, 0.6923], ["O", 0.5413, 0.2716, 0.5246], ["Ti", 0.7235, 0.9974, 0.7184], ["O", 0.1462, 0.5315, 0.8948], ["O", 0.0739, 0.8318, 0.8174], ["O", 0.7495, 0.3729, 0.6119], ["O", 0.3515, 0.8652, 0.9807], ["Al", 0.3987, 0.8248, 0.6693], ["O", 0.6286, 0.0689, 0.8594], ["O", 0.4369, 0.9675, 0.9053], ["O", 0.9976, 0.8343, 0.8972], ["O", 0.3061, 0.6018, 0.7042], ["O", 0.4661, 0.4903, 0.488], ["O", 0.7049, 0.8198, 0.7119], ["O", 0.881, 0.3811, 0.4435], ["Al", 0.7944, 0.0654, 0.5778], ["O", 0.6304, 0.6257, 0.4468], ["O", 0.9801, 0.9612, 0.4745], ["O", 0.3071, 0.3593, 0.5512], ["Al", 0.5753, 0.0581, 0.9161], ["Ti", 0.418, 0.9111, 0.5742], ["O", 0.6986, 0.0037, 0.9472], ["Al", 0.3146, 0.5868, 0.8987], ["O", 0.1599, 0.0687, 0.6472], ["Al", 0.9333, 0.8205, 0.587], ["O", 0.0811, 0.5445, 0.6903], ["O", 0.1939, 0.3039, 0.6953], ["Ti", 0.8862, 0.2854, 0.5994], ["O", 0.61, 0.0057, 0.7716], ["Al", 0.0698, 0.6782, 0.9043], ["Al", 0.1659, 0.6881, 0.7004], ["O", 0.4762, 0.7646, 0.5529], ["Ti", 0.4044, 0.3869, 0.8122], ["O", 0.331, 0.2348, 0.4703], ["Al", 0.1981, 0.142, 0.6964], ["O", 0.2332, 0.8164, 0.6697], ["O", 0.0707, 0.4946, 0.5439], ["O", 0.4042, 0.0414, 0.54], ["O", 0.9886, 0.3595, 0.8493], ["O", 0.7522, 0.2883, 0.8645], ["Ti", 0.5642, 0.4369, 0.7358], ["O", 0.8725, 0.3698, 0.982], ["O", 0.2411, 0.3036, 0.8098], ["Ti", 0.9582, 0.5171, 0.817], ["O", 0.9948, 0.7498, 0.7059], ["O", 0.8573, 0.9314, 0.5541], ["O", 0.678, 0.3646, 0.6929], ["Al", 0.1841, 0.9178, 0.6285], ["O", 0.9445, 0.6288, 0.8652], ["O", 0.0478, 0.2154, 0.9567], ["Al", 0.0822, 0.3932, 0.6657], ["O", 0.602, 0.7702, 0.7939], ["O", 0.2025, 0.0179, 0.953], ["O", 0.8509, 0.1518, 0.8084], ["O", 0.8817, 0.8758, 0.9842], ["Ti", 0.1152, 0.6346, 0.5185], ["Al", 0.9028, 0.8596, 0.5056], ["O", 0.9226, 0.6488, 0.7762], ["O", 0.5231, 0.1817, 0.9484], ["Al", 0.5573, 0.074, 0.6337]]}, "structure_after_r2scan": {"lattice_angstrom": [[10.88, 0.0, 0.0], [0.0, 10.88, 0.0], [0.0, 0.0, 31.478]], "sites_fractional": [["Si", 0.0305, 0.0261, 0.4323], ["Si", 0.2432, 0.2221, 0.4312], ["Si", 0.976, 0.4869, 0.429], ["Si", 0.2738, 0.7795, 0.4355], ["Si", 0.4778, 0.9832, 0.4275], ["Si", 0.7835, 0.2869, 0.4175], ["Si", 0.5219, 0.5353, 0.4432], ["Si", 0.7343, 0.7365, 0.4338], ["Si", 0.1335, 0.3782, 0.3933], ["Si", 0.371, 0.1196, 0.3839], ["Si", 0.1276, 0.8762, 0.3904], ["Si", 0.3787, 0.6289, 0.3949], ["Si", 0.61, 0.3838, 0.3935], ["Si", 0.8823, 0.1214, 0.388], ["Si", 0.6263, 0.8738, 0.3899], ["Si", 0.8698, 0.6286, 0.3878], ["Si", 0.007, 0.2566, 0.3463], ["Si", 0.2458, 0.9954, 0.3434], ["Si", 0.0011, 0.7513, 0.3464], ["Si", 0.2544, 0.5039, 0.3484], ["Si", 0.5004, 0.2511, 0.3461], ["Si", 0.7493, 0.9994, 0.3461], ["Si", 0.5001, 0.7488, 0.3467], ["Si", 0.7463, 0.499, 0.3461], ["Si", 0.125, 0.125, 0.3024], ["Si", 0.375, 0.375, 0.3024], ["Si", 0.125, 0.625, 0.3024], ["Si", 0.375, 0.875, 0.3024], ["Si", 0.625, 0.125, 0.3024], ["Si", 0.875, 0.375, 0.3024], ["Si", 0.625, 0.625, 0.3024], ["Si", 0.875, 0.875, 0.3024], ["Si", 0.0, 0.0, 0.2592], ["Si", 0.25, 0.25, 0.2592], ["Si", 0.0, 0.5, 0.2592], ["Si", 0.25, 0.75, 0.2592], ["Si", 0.5, 0.0, 0.2592], ["Si", 0.75, 0.25, 0.2592], ["Si", 0.5, 0.5, 0.2592], ["Si", 0.75, 0.75, 0.2592], ["Si", 0.125, 0.375, 0.216], ["Si", 0.375, 0.125, 0.216], ["Si", 0.125, 0.875, 0.216], ["Si", 0.375, 0.625, 0.216], ["Si", 0.625, 0.375, 0.216], ["Si", 0.875, 0.125, 0.216], ["Si", 0.625, 0.875, 0.216], ["Si", 0.875, 0.625, 0.216], ["Si", 0.0, 0.25, 0.1728], ["Si", 0.25, 0.0, 0.1728], ["Si", 0.0, 0.75, 0.1728], ["Si", 0.25, 0.5, 0.1728], ["Si", 0.5, 0.25, 0.1728], ["Si", 0.75, 0.0, 0.1728], ["Si", 0.5, 0.75, 0.1728], ["Si", 0.75, 0.5, 0.1728], ["Si", 0.125, 0.125, 0.1296], ["Si", 0.375, 0.375, 0.1296], ["Si", 0.125, 0.625, 0.1296], ["Si", 0.375, 0.875, 0.1296], ["Si", 0.625, 0.125, 0.1296], ["Si", 0.875, 0.375, 0.1296], ["Si", 0.625, 0.625, 0.1296], ["Si", 0.875, 0.875, 0.1296], ["Si", 0.9982, 0.0022, 0.0855], ["Si", 0.2467, 0.253, 0.0844], ["Si", 0.0014, 0.5029, 0.0845], ["Si", 0.2485, 0.7479, 0.0872], ["Si", 0.4997, 0.0035, 0.0867], ["Si", 0.7519, 0.2437, 0.0857], ["Si", 0.5072, 0.4957, 0.0865], ["Si", 0.7455, 0.7491, 0.0855], ["Si", 0.1312, 0.3864, 0.0385], ["Si", 0.3731, 0.1231, 0.042], ["Si", 0.1167, 0.8665, 0.044], ["Si", 0.3794, 0.6239, 0.0465], ["Si", 0.6229, 0.3598, 0.0419], ["Si", 0.8743, 0.1235, 0.0392], ["Si", 0.6244, 0.8833, 0.0428], ["Si", 0.8658, 0.6209, 0.0412], ["Si", 0.9845, 0.2741, 0.9996], ["Si", 0.2587, 0.9765, 0.0041], ["Si", 0.9754, 0.7617, 0.9994], ["Si", 0.2994, 0.4829, 0.9977], ["Si", 0.4839, 0.252, 0.9951], ["Si", 0.7695, 0.9741, 0.995], ["Si", 0.4709, 0.7778, 0.0053], ["Si", 0.7661, 0.4642, 0.0002], ["O", 0.1047, 0.0987, 0.8037], ["Ti", 0.8174, 0.3259, 0.7317], ["Ti", 0.457, 0.1698, 0.5025], ["O", 0.4918, 0.7202, 0.6468], ["O", 0.4933, 0.452, 0.6796], ["Ti", 0.6709, 0.9292, 0.832], ["Al", 0.018, 0.8002, 0.7666], ["Al", 0.1226, 0.1331, 0.9196], ["O", 0.5401, 0.5132, 0.8077], ["O", 0.4168, 0.3905, 0.7534], ["O", 0.1764, 0.7506, 0.7554], ["O", 0.8963, 0.4434, 0.7694], ["O", 0.5196, 0.287, 0.8405], ["O", 0.3388, 0.0834, 0.7226], ["O", 0.3828, 0.3608, 0.9865], ["Ti", 0.6747, 0.2309, 0.8282], ["O", 0.325, 0.6155, 0.586], ["Al", 0.9127, 0.2349, 0.8589], ["Ti", 0.0096, 0.9472, 0.8588], ["O", 0.9247, 0.9377, 0.7666], ["O", 0.0325, 0.9066, 0.624], ["O", 0.1283, 0.5301, 0.8138], ["Al", 0.4847, 0.4192, 0.5388], ["O", 0.3744, 0.681, 0.8242], ["Ti", 0.2337, 0.4712, 0.5865], ["Ti", 0.6082, 0.3894, 0.6379], ["O", 0.7771, 0.73, 0.9309], ["O", 0.4698, 0.8592, 0.7239], ["O", 0.8298, 0.1563, 0.7316], ["Ti", 0.5456, 0.6587, 0.8367], ["O", 0.6199, 0.0704, 0.6889], ["O", 0.9835, 0.7684, 0.5382], ["Ti", 0.9682, 0.0934, 0.7679], ["O", 0.341, 0.9035, 0.7936], ["O", 0.986, 0.1094, 0.8854], ["Ti", 0.8118, 0.74, 0.8773], ["O", 0.2006, 0.2428, 0.8859], ["O", 0.6259, 0.8274, 0.8718], ["O", 0.6617, 0.0504, 0.5962], ["O", 0.9066, 0.139, 0.6268], ["O", 0.6876, 0.5041, 0.9575], ["Al", 0.9964, 0.0434, 0.6613], ["Ti", 0.4336, 0.0136, 0.7621], ["Ti", 0.1728, 0.4058, 0.861], ["O", 0.3097, 0.5648, 0.9558], ["O", 0.2489, 0.7542, 0.8979], ["O", 0.2542, 0.4527, 0.6448], ["O", 0.5451, 0.7215, 0.9656], ["O", 0.0415, 0.6905, 0.9609], ["O", 0.6814, 0.328, 0.7755], ["O", 0.5514, 0.492, 0.5867], ["Ti", 0.2524, 0.777, 0.8071], ["O", 0.3773, 0.8849, 0.4481], ["O", 0.7907, 0.7978, 0.476], ["O", 0.705, 0.6143, 0.8648], ["O", 0.5976, 0.6051, 0.7346], ["O", 0.9469, 0.38, 0.6956], ["O", 0.2136, 0.7269, 0.4798], ["O", 0.8567, 0.2268, 0.5562], ["Ti", 0.6326, 0.6337, 0.9279], ["O", 0.8375, 0.7584, 0.6231], ["Ti", 0.4806, 0.6549, 0.5954], ["O", 0.8639, 0.9624, 0.682], ["O", 0.2017, 0.0102, 0.8768], ["Al", 0.5902, 0.762, 0.7418], ["O", 0.3876, 0.1145, 0.8077], ["O", 0.1314, 0.1301, 0.4454], ["O", 0.8387, 0.8961, 0.8449], ["O", 0.5378, 0.0689, 0.465], ["Ti", 0.243, 0.1498, 0.8325], ["O", 0.538, 0.2476, 0.6315], ["O", 0.4467, 0.9712, 0.6357], ["O", 0.0566, 0.3757, 0.6138], ["O", 0.2682, 0.8873, 0.5831], ["O", 0.0105, 0.5634, 0.4717], ["O", 0.342, 0.463, 0.8642], ["Ti", 0.8499, 0.7833, 0.679], ["Ti", 0.3005, 0.916, 0.9152], ["Ti", 0.3361, 0.4485, 0.6988], ["O", 0.0539, 0.1024, 0.7149], ["O", 0.4865, 0.6256, 0.8931], ["Ti", 0.9439, 0.563, 0.7242], ["O", 0.8203, 0.6155, 0.6949], ["O", 0.5554, 0.2814, 0.5242], ["Ti", 0.7321, 0.0097, 0.7211], ["O", 0.1547, 0.5407, 0.8967], ["O", 0.0864, 0.8394, 0.8199], ["O", 0.7683, 0.3809, 0.6202], ["O", 0.357, 0.869, 0.9831], ["Al", 0.4162, 0.8417, 0.6718], ["O", 0.6385, 0.0759, 0.8631], ["O", 0.4468, 0.9747, 0.9087], ["O", 0.0134, 0.8466, 0.9004], ["O", 0.3157, 0.6032, 0.7111], ["O", 0.4792, 0.5012, 0.4906], ["O", 0.7156, 0.8319, 0.7162], ["O", 0.875, 0.3778, 0.443], ["Al", 0.8068, 0.0875, 0.5804], ["O", 0.6352, 0.6319, 0.4484], ["O", 0.9776, 0.9727, 0.4756], ["O", 0.3363, 0.3795, 0.5577], ["Al", 0.5838, 0.0669, 0.9197], ["Ti", 0.4232, 0.9286, 0.5757], ["O", 0.7043, 0.0087, 0.9505], ["Al", 0.3229, 0.594, 0.9016], ["O", 0.1696, 0.0707, 0.6508], ["Al", 0.9325, 0.8353, 0.588], ["O", 0.0916, 0.5579, 0.692], ["O", 0.2024, 0.3095, 0.7007], ["Ti", 0.9051, 0.3008, 0.6036], ["O", 0.6213, 0.018, 0.7751], ["Al", 0.0793, 0.6873, 0.9072], ["Al", 0.1821, 0.6967, 0.702], ["O", 0.5055, 0.7886, 0.5612], ["Ti", 0.4167, 0.3918, 0.8168], ["O", 0.33, 0.2453, 0.4727], ["Al", 0.2066, 0.1479, 0.6994], ["O", 0.2511, 0.8188, 0.6694], ["O", 0.119, 0.5439, 0.5498], ["O", 0.4132, 0.0649, 0.5444], ["O", 0.9982, 0.371, 0.8515], ["O", 0.7632, 0.2931, 0.8688], ["Ti", 0.5775, 0.4476, 0.7408], ["O", 0.8761, 0.3718, 0.9843], ["O", 0.2508, 0.3133, 0.8134], ["Ti", 0.9712, 0.5294, 0.8193], ["O", 0.0039, 0.7626, 0.7075], ["O", 0.8606, 0.9514, 0.5562], ["O", 0.6915, 0.3774, 0.6984], ["Al", 0.192, 0.922, 0.6296], ["O", 0.9543, 0.6399, 0.8676], ["O", 0.0515, 0.218, 0.9587], ["Al", 0.0979, 0.4041, 0.6687], ["O", 0.6067, 0.7815, 0.7971], ["O", 0.2092, 0.0226, 0.9554], ["O", 0.8624, 0.1638, 0.811], ["O", 0.8841, 0.8779, 0.987], ["Ti", 0.09, 0.6532, 0.5107], ["Al", 0.8926, 0.8781, 0.5066], ["O", 0.9403, 0.6602, 0.7778], ["O", 0.5284, 0.1897, 0.951], ["Al", 0.5663, 0.0888, 0.6368]]}, "definitions": "The barrier for holes is the channel's valence edge less the insulator's, and that for electrons is the insulator's conduction edge less the channel's. By our own rule, the glass's valence edge passes over one filled level for every 20 anions, which in oxides usually puts it 0.2 to 0.7 eV under the highest, and with nitrogen can put it further. Its conduction edge passes over up to as many empty levels that are spread over fewer than ten atoms.", "notes_on_the_results": {"why_null": "Most of this design's stacks have no gap, so charge can cross their interfaces and pin the line-up. The mean barriers are left null, as are those of each stack with no gap."}, "run_times": ["r²SCAN and HSE06 on the channel's crystal in our DFT code (8 atoms): 26 s on 16 vCPUs (Intel Xeon).", "melt, quench and vibrations of the glass with PET-MAD, 6 runs (112 atoms): 2,667 to 2,996 s each on 4 vCPUs (AMD EPYC).", "r²SCAN relaxation of the glass in our DFT code, 6 runs (112 atoms): 187 to 575 s each on 16 vCPUs (AMD EPYC, Intel Xeon).", "levels of the glass in our DFT code, once with HSE06 and twice with dielectric-dependent PBE0, 6 runs (112 atoms): 313 to 1,207 s each on 16 vCPUs (AMD EPYC, Intel Xeon).", "melt and quench of the insulator on the channel with PET-MAD, 10 runs (230 atoms): 510 to 1,235 s each on 16 vCPUs (AMD EPYC, Intel Xeon).", "r²SCAN relaxation of the stack in our DFT code, 10 runs (230 atoms): 140 to 668 s each on 16 vCPUs (AMD EPYC, Intel Xeon)."]}